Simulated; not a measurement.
{"formula": "Nb8Ni2PdSb4", "space_group": "I-42m", "property": "plasma frequency and Fermi velocity", "method": {"name": "r²SCAN", "program": "The DFT code and BoltzTraP2 26.3.1", "known_error": "In our tests on 28 metals, its plasma frequencies missed the measured ones by 13% in the median and were mostly too high, most of all in the magnets Fe and FeSn, at 1.7 and 2.6 times the measured."}, "notes": ["BoltzTraP2 interpolated the bands from 210 irreducible k-points. The sums over the Fermi surface are at 300 K, without spin–orbit coupling. The plasma frequency is Drude's, unscreened. All electrons are taken to have one mean free path λ, which isn't calculated. Correlations that make electrons heavier are left out."], "structure": {"cell": {"a": 10.529, "c": 4.898}, "sites": [["Nb", "16j", 0.0797, 0.2939, 0.2412], ["Ni", "4c", 0, 0.5, 0], ["Pd", "2a", 0, 0, 0], ["Sb", "8i", 0.1511, 0.1511, 0.7229]], "relaxed_in": "r²SCAN", "starting_structure": "a calculated one, made by putting other elements into a structure from the Materials Project or the Crystallography Open Database and relaxing it with the learned potential PET-OMat"}, "values": {"plasma_frequency_eV": 2.31, "rms_fermi_velocity_1e5_m_per_s": 2.34, "resistivity_times_mean_free_path_1e-16_ohm_m2": 23.0, "lowest_plasma_frequency_eV": 1.83, "highest_plasma_frequency_eV": 3.07, "resistivity_times_mean_free_path_along_best_axis_1e-16_ohm_m2": 13.8, "resistivity_times_mean_free_path_along_worst_axis_1e-16_ohm_m2": 34.8}, "ground_state": {"method": "r²SCAN", "program": "dft", "energy_above_hull_meV_per_atom": 33, "magnetic_order": "none"}, "notes_on_the_results": {"notes": ["The plasma frequency is 1.83 eV in the ab plane and 3.07 along c, with a root mean square of 2.31. On their own k-mesh, these sums have 0.68 states per eV and atom at the Fermi level.", "The resistivity times λ is 34.8 × 10⁻¹⁶ Ω m² in the ab plane and 13.8 along c, with a harmonic mean of 23.0."]}, "run_times": {"this_property": ["r²SCAN single point with band energies, 5 runs (15 atoms, 160 k-points): from 17 s (bands at 42 k-points) to 65 s (bands at 320 k-points) on 16 vCPUs, summing to 3.4 min.", "BoltzTraP2, band interpolation and Boltzmann transport, 3 runs (15 atoms, 7 bands): from 2 s (42 irreducible k-points) to 3 s (210 irreducible k-points) on 4 vCPUs (AMD EPYC), summing to 8 s.", "Together these used 55 vCPU-minutes."]}}